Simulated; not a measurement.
{"material": "monolayer WSSe (Se side down) on Ti(10-11)", "family": "contacts to monolayer semiconductors", "design": {"channel": "Se-down-WSSe", "contact": "Ti", "face": "(10-11)"}, "system": "monolayer WSSe (Se side down) on Ti(10-11)", "channel": "WSSe (Se side down)", "contact": "Ti", "contact_structure": "hcp", "contact_face": "(10-11)", "method": "One unstrained sheet on a slab of the contact, relaxed in r²SCAN+rVV10 by our DFT code, with 0.1 eV of Gaussian smearing, from a structure that the learned potential PET-MAD had chosen and relaxed. The free sheet's HSE06 band edges, with spin–orbit shifts from r²SCAN in VASP, are placed by the electrostatic potential at the sheet's innermost atoms. The values are the cells' weighted mean.", "check_against_measurements": {"summary": "Against published spectra of 18 monolayers on clean conductors (such as those of Bruix et al.), hole barriers were 0.20 eV off (root mean square, and 0.64 at worst), and the change from one channel to another 0.13 eV off, while three monolayer transistors' electron barriers (Xing et al. and Liu et al.) were 0.16 to 0.63 eV under the calculated ones. The change from one contact to another is much less sure: in those spectra it was 0.23 eV off, no better than predicting no change (0.20), and in devices, mostly of thicker flakes that were calculated as one sheet, it was 0.34 eV off against 0.42, a gain that rests on one laboratory's series, with only 5 of 14 large calculated changes measured at half their size or more. One more measured contact gave no result, as its relaxation didn't settle. A later comparison, with one spectrum each of MoSSe, WSSe, PtTe₂, phosphorene, arsenene and PbI₂ (such as that of Sakano et al.), was worse: their hole barriers were 0.38 eV off (0.73 for phosphorene), and a change of channel 0.41 eV, against 0.73 for predicting none. Beyond those, only the dichalcogenides of Mo and W, PtSe₂, InSe and GaSe were compared. The other properties, the metallic compounds and most of the other contacts weren't.", "properties": {"electron barrier": {"bar": "missed, with an error of 0.23 eV in a change of contact in spectra, against 0.20 for predicting no change, though it met the bar in devices and, over all the spectra, for a change of channel", "least_change_taken_as_resolved": "0.45 eV"}, "hole barrier": {"bar": "missed, with an error of 0.23 eV in a change of contact in spectra, against 0.20 for predicting no change, though it met the bar in devices and, over all the spectra, for a change of channel", "least_change_taken_as_resolved": "0.45 eV"}}, "failed": {"a barrier's change between two contacts, against spectra": "an error in a change of 0.23 eV, against a bar of 0.40 and 0.20 for predicting no change, though it beat that against devices"}}, "limits": "This is an ideal, clean and static contact to an undoped sheet, unlike a metal that is evaporated straight onto one. The free sheet's edges are moved rigidly, which leaves out the contact's screening of the gap and the mixing of their states. Barriers read from transistors can be far lower. Only pure Fe, Co and Ni have spin, and no charge density wave is looked for. The sheet can shift one thin slab's work function by up to about 0.3 eV.", "notes": ["its edges are moved with the potential at its middle, so once carriers enter a band that lies on one side, the barriers can be off by about 0.3 eV"], "caution": "Some of these results are doubtful; see the notes after them.", "definitions": "The electron barrier is the sheet's conduction edge less the Fermi level, and the hole barrier the Fermi level less its valence edge. The spacing is between the two facing planes of atoms. The work of separation parts the two without letting either relax.", "free_sheet": {"structure": "Janus 2H", "lattice_A": [3.233, 3.233], "ionisation_energy_eV": 5.216, "electron_affinity_eV": 3.286}, "values": {"electron_barrier_eV": 0.849, "hole_barrier_eV": 1.081, "work_function_of_slab_underside_eV": 4.045, "vacuum_level_change_on_adding_sheet_eV": 0.777, "rigid_work_of_separation_J_per_m2": 1.686, "spacing_between_outer_planes_A": 2.153}, "cells": [{"contact_thickness": "8 planes", "contact_strains": [0.0335, -0.0076], "area_A2": 63.36, "weight": 0.5, "values": {"electron_barrier_eV": 0.847, "hole_barrier_eV": 1.083, "work_function_of_slab_underside_eV": 4.052, "vacuum_level_change_on_adding_sheet_eV": 0.768, "rigid_work_of_separation_J_per_m2": 1.675, "spacing_between_outer_planes_A": 2.153}, "largest_force_eV_per_A": 0.04, "structure_from_learned_potential": {"cell_A": [[0.0, 5.6, 0.0], [-11.315, -2.8, 0.0], [0.0, 0.0, 26.258]], "symbols": ["W", "S", "Se", "W", "S", "Se", "W", "S", "Se", "W", "S", "Se", "W", "S", "Se", "W", "S", "Se", "W", "S", "Se", "Ti", "Ti", "Ti", "Ti", "Ti", "Ti", "Ti", "Ti", "Ti", "Ti", "Ti", "Ti", "Ti", "Ti", "Ti", "Ti", "Ti", "Ti", "Ti", "Ti", "Ti", "Ti", "Ti", "Ti", "Ti", "Ti", "Ti", "Ti", "Ti", "Ti", "Ti", "Ti"], "positions_A": [[-14.307, 2.44, 17.617], [-14.31, 4.265, 19.178], [-14.357, 4.321, 15.875], [-11.106, 2.425, 17.617], [-11.139, 4.283, 19.16], [-11.082, 4.352, 15.903], [-12.746, 5.217, 17.625], [-12.715, 7.088, 19.13], [-12.682, 7.075, 15.785], [-7.863, 2.402, 17.712], [-7.89, 4.3, 19.228], [-7.863, 4.288, 16.029], [-9.505, 5.25, 17.69], [-9.53, 7.107, 19.202], [-9.44, 7.108, 15.913], [-4.635, 2.377, 17.687], [-4.589, 4.293, 19.181], [-4.665, 4.251, 15.986], [-6.258, 5.258, 17.722], [-6.244, 7.098, 19.258], [-6.264, 7.085, 15.986], [-0.018, 0.013, 13.807], [-2.981, -0.534, 13.899], [-5.796, -1.352, 13.696], [-8.52, -2.072, 13.673], [-0.768, 2.786, 13.481], [-3.615, 2.185, 13.371], [-6.409, 1.453, 13.398], [-9.251, 0.746, 13.382], [-10.228, -1.237, 11.647], [-1.741, 0.863, 11.647], [-4.57, 0.163, 11.647], [-7.399, -0.537, 11.647], [-10.99, 1.59, 11.28], [-2.503, 3.69, 11.28], [-5.332, 2.99, 11.28], [-8.161, 2.29, 11.28], [-9.14, 0.326, 9.416], [-0.654, 2.426, 9.416], [-3.482, 1.726, 9.416], [-6.311, 1.026, 9.416], [-9.902, -2.446, 9.004], [-1.415, -0.346, 9.004], [-4.244, -1.046, 9.004], [-7.073, -1.746, 9.004], [-8.053, 1.889, 7.344], [-10.882, 1.189, 7.344], [-2.395, 3.289, 7.344], [-5.224, 2.589, 7.344], [-8.814, -0.883, 7.0], [-0.328, 1.216, 7.0], [-3.157, 0.516, 7.0], [-5.986, -0.183, 7.0]]}, "structure_after_dft": {"cell_A": [[0.0, 5.6, 0.0], [-11.315, -2.8, 0.0], [0.0, 0.0, 26.258]], "symbols": ["W", "S", "Se", "W", "S", "Se", "W", "S", "Se", "W", "S", "Se", "W", "S", "Se", "W", "S", "Se", "W", "S", "Se", "Ti", "Ti", "Ti", "Ti", "Ti", "Ti", "Ti", "Ti", "Ti", "Ti", "Ti", "Ti", "Ti", "Ti", "Ti", "Ti", "Ti", "Ti", "Ti", "Ti", "Ti", "Ti", "Ti", "Ti", "Ti", "Ti", "Ti", "Ti", "Ti", "Ti", "Ti", "Ti"], "positions_A": [[-14.293, 2.447, 17.61], [-14.316, 4.226, 19.218], [-14.358, 4.324, 15.867], [-11.086, 2.417, 17.65], [-11.135, 4.264, 19.199], [-11.06, 4.317, 15.923], [-12.77, 5.155, 17.662], [-12.721, 7.061, 19.129], [-12.654, 7.038, 15.801], [-7.847, 2.382, 17.753], [-7.88, 4.279, 19.27], [-7.848, 4.269, 16.044], [-9.493, 5.22, 17.735], [-9.525, 7.088, 19.233], [-9.434, 7.077, 15.93], [-4.634, 2.333, 17.714], [-4.567, 4.275, 19.176], [-4.683, 4.248, 15.989], [-6.262, 5.257, 17.763], [-6.233, 7.086, 19.304], [-6.273, 7.076, 15.998], [-0.038, 0.07, 13.776], [-3.006, -0.51, 13.99], [-5.728, -1.372, 13.693], [-8.532, -2.033, 13.672], [-0.78, 2.853, 13.444], [-3.641, 2.22, 13.357], [-6.395, 1.48, 13.364], [-9.287, 0.858, 13.39], [-10.228, -1.237, 11.624], [-1.741, 0.863, 11.624], [-4.57, 0.163, 11.624], [-7.399, -0.537, 11.624], [-10.99, 1.59, 11.282], [-2.503, 3.69, 11.282], [-5.332, 2.99, 11.282], [-8.161, 2.29, 11.282], [-9.14, 0.326, 9.399], [-0.654, 2.426, 9.399], [-3.482, 1.726, 9.399], [-6.311, 1.026, 9.399], [-9.902, -2.446, 9.049], [-1.415, -0.346, 9.049], [-4.244, -1.046, 9.049], [-7.073, -1.746, 9.049], [-8.053, 1.889, 7.318], [-10.882, 1.189, 7.318], [-2.395, 3.289, 7.318], [-5.224, 2.589, 7.318], [-8.814, -0.883, 6.975], [-0.328, 1.216, 6.975], [-3.157, 0.516, 6.975], [-5.986, -0.183, 6.975]]}}, {"contact_thickness": "10 planes", "contact_strains": [0.0335, -0.0076], "area_A2": 63.36, "weight": 0.5, "values": {"electron_barrier_eV": 0.851, "hole_barrier_eV": 1.079, "work_function_of_slab_underside_eV": 4.038, "vacuum_level_change_on_adding_sheet_eV": 0.785, "rigid_work_of_separation_J_per_m2": 1.696, "spacing_between_outer_planes_A": 2.152}, "largest_force_eV_per_A": 0.03, "structure_from_learned_potential": {"cell_A": [[0.0, 5.6, 0.0], [-11.315, -2.8, 0.0], [0.0, 0.0, 28.456]], "symbols": ["W", "S", "Se", "W", "S", "Se", "W", "S", "Se", "W", "S", "Se", "W", "S", "Se", "W", "S", "Se", "W", "S", "Se", "Ti", "Ti", "Ti", "Ti", "Ti", "Ti", "Ti", "Ti", "Ti", "Ti", "Ti", "Ti", "Ti", "Ti", "Ti", "Ti", "Ti", "Ti", "Ti", "Ti", "Ti", "Ti", "Ti", "Ti", "Ti", "Ti", "Ti", "Ti", "Ti", "Ti", "Ti", "Ti", "Ti", "Ti", "Ti", "Ti", "Ti", "Ti", "Ti", "Ti"], "positions_A": [[-20.405, 1.761, 19.921], [-20.392, 3.602, 21.456], [-20.409, 3.588, 18.186], [-17.138, 1.743, 19.817], [-17.14, 3.568, 21.378], [-17.188, 3.622, 18.075], [-18.781, 4.48, 19.888], [-18.737, 6.396, 21.38], [-18.813, 6.355, 18.187], [-13.937, 1.73, 19.815], [-13.968, 3.587, 21.358], [-13.912, 3.656, 18.099], [-15.577, 4.519, 19.823], [-15.544, 6.391, 21.329], [-15.514, 6.376, 17.986], [-10.694, 1.708, 19.909], [-10.723, 3.605, 21.426], [-10.693, 3.594, 18.224], [-12.336, 4.553, 19.886], [-12.36, 6.412, 21.399], [-12.27, 6.414, 18.108], [-0.02, 0.009, 15.872], [-2.834, -0.701, 16.01], [-5.803, -1.242, 16.092], [-8.612, -2.066, 15.891], [-0.758, 2.818, 15.59], [-3.594, 2.066, 15.691], [-6.436, 1.47, 15.571], [-9.229, 0.733, 15.602], [-10.228, -1.237, 13.832], [-1.741, 0.863, 13.832], [-4.57, 0.163, 13.832], [-7.399, -0.537, 13.832], [-10.99, 1.59, 13.477], [-2.503, 3.69, 13.477], [-5.332, 2.99, 13.477], [-8.161, 2.29, 13.477], [-9.14, 0.326, 11.638], [-0.654, 2.426, 11.638], [-3.482, 1.726, 11.638], [-6.311, 1.026, 11.638], [-9.902, -2.446, 11.25], [-1.415, -0.346, 11.25], [-4.244, -1.046, 11.25], [-7.073, -1.746, 11.25], [-8.053, 1.889, 9.417], [-10.882, 1.189, 9.417], [-2.395, 3.289, 9.417], [-5.224, 2.589, 9.417], [-8.814, -0.883, 9.0], [-0.328, 1.216, 9.0], [-3.157, 0.516, 9.0], [-5.986, -0.183, 9.0], [-6.965, 3.452, 7.341], [-9.794, 2.752, 7.341], [-1.307, 4.852, 7.341], [-4.136, 4.152, 7.341], [-7.727, 0.68, 7.0], [-10.556, -0.02, 7.0], [-2.069, 2.08, 7.0], [-4.898, 1.38, 7.0]]}, "structure_after_dft": {"cell_A": [[0.0, 5.6, 0.0], [-11.315, -2.8, 0.0], [0.0, 0.0, 28.456]], "symbols": ["W", "S", "Se", "W", "S", "Se", "W", "S", "Se", "W", "S", "Se", "W", "S", "Se", "W", "S", "Se", "W", "S", "Se", "Ti", "Ti", "Ti", "Ti", "Ti", "Ti", "Ti", "Ti", "Ti", "Ti", "Ti", "Ti", "Ti", "Ti", "Ti", "Ti", "Ti", "Ti", "Ti", "Ti", "Ti", "Ti", "Ti", "Ti", "Ti", "Ti", "Ti", "Ti", "Ti", "Ti", "Ti", "Ti", "Ti", "Ti", "Ti", "Ti", "Ti", "Ti", "Ti", "Ti"], "positions_A": [[-20.418, 1.76, 19.96], [-20.387, 3.588, 21.501], [-20.426, 3.576, 18.193], [-17.132, 1.753, 19.806], [-17.155, 3.525, 21.417], [-17.196, 3.628, 18.059], [-18.784, 4.428, 19.91], [-18.721, 6.373, 21.371], [-18.837, 6.351, 18.19], [-13.923, 1.726, 19.847], [-13.973, 3.565, 21.402], [-13.902, 3.622, 18.12], [-15.609, 4.448, 19.862], [-15.559, 6.362, 21.323], [-15.492, 6.341, 18.0], [-10.684, 1.683, 19.95], [-10.719, 3.579, 21.467], [-10.688, 3.57, 18.245], [-12.337, 4.518, 19.933], [-12.363, 6.389, 21.427], [-12.272, 6.378, 18.127], [-0.035, 0.064, 15.87], [-2.865, -0.633, 15.979], [-5.837, -1.191, 16.194], [-8.547, -2.083, 15.884], [-0.807, 2.965, 15.585], [-3.612, 2.153, 15.634], [-6.476, 1.519, 15.547], [-9.221, 0.774, 15.56], [-10.228, -1.237, 13.83], [-1.741, 0.863, 13.83], [-4.57, 0.163, 13.83], [-7.399, -0.537, 13.83], [-10.99, 1.59, 13.471], [-2.503, 3.69, 13.471], [-5.332, 2.99, 13.471], [-8.161, 2.29, 13.471], [-9.14, 0.326, 11.616], [-0.654, 2.426, 11.616], [-3.482, 1.726, 11.616], [-6.311, 1.026, 11.616], [-9.902, -2.446, 11.257], [-1.415, -0.346, 11.257], [-4.244, -1.046, 11.257], [-7.073, -1.746, 11.257], [-8.053, 1.889, 9.4], [-10.882, 1.189, 9.4], [-2.395, 3.289, 9.4], [-5.224, 2.589, 9.4], [-8.814, -0.883, 9.043], [-0.328, 1.216, 9.043], [-3.157, 0.516, 9.043], [-5.986, -0.183, 9.043], [-6.965, 3.452, 7.317], [-9.794, 2.752, 7.317], [-1.307, 4.852, 7.317], [-4.136, 4.152, 7.317], [-7.727, 0.68, 6.975], [-10.556, -0.02, 6.975], [-2.069, 2.08, 6.975], [-4.898, 1.38, 6.975]]}}], "notes_on_the_results": {"notes": ["the sheet is polar, so its ionisation energy and affinity are those of the side that faces the contact; on the free sheet's far side the vacuum level differs from that side's by +0.71 eV, in r²SCAN", "the sheet is chemically bound, by over 1 J/m², so mixed states may lie in its gap, and the barriers only say where the free sheet's edges would lie"]}, "run_times": ["starting structure from the learned potential PET-MAD, 2 runs (53 to 61 atoms): 44 s each on 16 vCPUs (AMD EPYC).", "r²SCAN+rVV10 relaxation in our DFT code, 2 runs (53 to 61 atoms): 247 to 354 s each on 16 vCPUs (AMD EPYC).", "r²SCAN+rVV10 single point in our DFT code, 2 runs (53 to 61 atoms): 149 to 329 s each on 16 vCPUs (AMD EPYC, Intel Xeon).", "r²SCAN+rVV10 single points on the whole and its two parts in our DFT code, 2 runs (53 to 61 atoms): 263 to 328 s each on 16 vCPUs (Intel Xeon)."]}